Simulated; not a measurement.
{"material": "amorphous C₇₀Si₂₃H₇ at 2.629 g/cm³", "nominal_atomic_percent": {"C": 70.0, "H": 7.0, "Si": 23.0}, "how_its_cells_were_made": "Learned potentials (NEPs) cooled 6 melts of about 105 atoms (starting temperature 3900 to 4000 K) at 35 to 140 K/ps, at the stated density. Of several coolings of each, the amorphous one of lowest energy was annealed by the learned potential PET-MAD. The amorphous ones were 4 from NEP89. VASP, in r²SCAN+rVV10 without spin, then relaxed each glass's atoms at 0 K. Springs hindered gas molecules from forming while it was hot. The density is an input. So fast a quench leaves far more dangling bonds than a real film has, and the composition may really crystallise or unmix.", "cell": "Number 1 of 4. One cell's values scatter about the glass's.", "atoms_in_the_cell": {"C": 72, "H": 6, "Si": 24}, "structure": {"method": "A learned potential's quench, last relaxed in r²SCAN+rVV10 by our DFT code.", "cubic_cell_side_angstrom": 9.919, "positions_angstrom": {"C": [[6.73, 6.75, 5.55], [4.02, 0.81, 1.08], [7.82, 7.43, 6.35], [7.16, 1.38, 3.72], [5.89, 4.86, 2.17], [5.13, 8.63, 1.96], [5.38, 7.42, 5.4], [5.7, 2.85, 5.75], [9.59, 7.07, 1.01], [2.01, 1.97, 1.17], [5.92, 4.64, 9.4], [5.65, 8.76, 4.51], [7.72, 1.71, 4.95], [9.14, 7.13, 5.95], [7.62, 0.06, 3.25], [8.4, 3.11, 1.15], [5.79, 6.97, 9.12], [0.52, 7.77, 6.43], [9.09, 6.13, 0.19], [5.88, 5.24, 0.76], [2.22, 3.6, 6.3], [5.89, 6.19, 2.98], [0.48, 4.61, 7.69], [9.4, 1.35, 6.7], [3.64, 9.44, 6.8], [2.5, 0.81, 8.9], [6.97, 8.8, 3.92], [4.95, 8.01, 8.59], [8.51, 2.08, 7.55], [9.09, 8.2, 3.47], [9.69, 2.99, 1.66], [7.92, 3.21, 6.81], [9.84, 3.63, 2.99], [0.72, 2.36, 0.8], [2.43, 4.87, 1.06], [7.78, 7.72, 3.67], [9.02, 5.14, 7.86], [8.06, 2.79, 9.79], [8.97, 1.14, 5.36], [9.06, 9.59, 3.5], [4.23, 9.01, 9.23], [2.77, 9.91, 5.56], [8.91, 6.36, 8.67], [6.25, 2.24, 2.97], [0.37, 2.0, 9.36], [3.13, 6.17, 7.04], [2.58, 5.01, 9.77], [0.73, 5.22, 5.23], [7.22, 6.4, 4.06], [4.1, 9.21, 0.86], [5.69, 7.27, 1.85], [4.17, 4.37, 4.63], [2.78, 3.51, 4.88], [4.76, 9.06, 3.35], [3.41, 9.8, 8.29], [2.38, 5.05, 2.41], [5.09, 4.17, 5.91], [2.84, 1.28, 0.3], [8.67, 4.31, 3.43], [5.84, 5.66, 8.42], [0.62, 0.79, 7.23], [2.76, 7.24, 4.24], [9.35, 5.96, 5.12], [9.0, 2.31, 8.91], [1.01, 4.4, 6.39], [5.85, 6.64, 0.62], [9.73, 0.26, 4.58], [8.42, 5.44, 4.23], [4.9, 1.75, 5.54], [1.2, 1.2, 8.47], [7.12, 2.71, 5.74], [7.98, 4.52, 7.17]], "H": [[2.07, 2.65, 6.82], [0.75, 3.8, 8.36], [0.08, 7.63, 3.62], [3.92, 3.6, 8.37], [9.64, 6.77, 2.04], [8.82, 5.15, 0.57]], "Si": [[3.26, 1.69, 4.84], [3.04, 9.09, 3.86], [7.29, 3.69, 2.44], [8.02, 9.48, 9.47], [6.28, 2.8, 9.3], [0.24, 8.75, 0.35], [0.47, 7.59, 8.32], [2.29, 8.86, 1.55], [6.84, 9.6, 1.51], [7.56, 7.56, 8.27], [3.73, 4.39, 7.14], [1.91, 6.65, 5.73], [6.9, 0.96, 7.88], [6.38, 5.31, 6.67], [5.69, 1.62, 1.23], [3.22, 1.76, 2.53], [4.79, 3.5, 3.03], [1.0, 9.54, 5.89], [1.46, 4.23, 3.76], [4.39, 6.26, 4.25], [1.92, 5.91, 8.43], [4.28, 7.68, 6.92], [2.29, 6.8, 2.55], [5.44, 0.14, 6.09]]}}, "density": {"method": "It's an input.", "g_per_cm3": 2.63}, "pressure": {"method": "The static pressure at that density, in r²SCAN+rVV10 by our DFT code.", "known_error": "It was within 1.5 GPa of VASP's in 19 films. It depends on the quench, and isn't a prediction of a deposited film's stress.", "gpa": 6.2}, "thermal_conductivity": {"method": "Calculated by the harmonic theory of Allen and Feldman, in r²SCAN+rVV10 without spin, by our plane-wave PAW DFT code. That relaxed the cell's atoms again at its volume, to 0.003 eV/Å, and found its force constants by perturbation theory, at 500 eV and the k-point (¼, ¼, ¼). They were interpolated to 4×4×4 wavevectors. The long-ranged forces of the Born charges are left out in this cell, where the filled and empty levels at that k-point, which may be a defect's, lie within 0.5 eV, and the levels there are smeared by 0.05 eV. A mode's diffusivity sums its couplings to the others by the heat flux, and we gave that sum's delta function a Gaussian's standard deviation of 2.2 meV, which is four spacings of the lower half of the modes. The modes have Bose–Einstein statistics, and the structure is frozen at every temperature. Anharmonicity, the long free paths of sound waves, any electrons' heat and a film's interfaces are left out.", "known_error": "It failed its check, and can read far too low. For 17 films of silicon nitride, silicon and carbon at room temperature, it gave a median 0.7 of the measured value, and 0.4 to 1.0 for eight in ten. It told them apart no better than one constant does. Hydrogenated silicon came out at a third of the measured value, and a bulk diamond-like carbon at under a tenth. Three carbon films read 0.8 to 1.5 at room temperature, and 0.4 to 0.9 at 100 K.", "cautions": ["Some of these results are doubtful; see the notes after them."], "at_300_k_w_per_m_k": 1.13, "along_x_y_and_z_at_300_k_w_per_m_k": [1.1, 1.01, 1.28], "by_temperature_w_per_m_k": {"100 K": 0.409, "150 K": 0.664, "200 K": 0.864, "250 K": 1.02, "300 K": 1.13, "400 K": 1.28, "500 K": 1.38, "600 K": 1.44}, "notes_on_the_results": {"cautions": ["In this cell, halving or doubling the Gaussian changes the value at 100 K by 17%."]}}, "notes_on_the_results": {"remarks": ["2 of the 6 melts ended with crystallites or stacked layers, and are left out."]}, "run_times": ["r²SCAN+rVV10 relaxation, perturbation theory and Allen–Feldman sums in our DFT code (102 atoms): 404 s on 16 vCPUs (AMD EPYC)."]}